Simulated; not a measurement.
{"formula": "Li2O2", "space_group": "Cmce", "property": "relaxed structure and formation energy", "method": {"name": "r²SCAN", "program": "dft", "known_error": "On oxides and halides in our tests, it missed measured formation enthalpies by 0.07 eV per atom and volumes by 1% on average. Its competing phases and elements may have used any of our builds. Put on one zero, their energies agreed within 0.13 meV per atom in nine of ten, but about one magnetic run in fifty ended in another state."}, "notes": ["A learned potential took the relaxation's first steps, and DFT finished it. No distortion of lower symmetry was looked for, except any that an order of spins or orbitals brings, so the crystal may be unstable against one.", "The hull is built from a list of measured and predicted phases of these elements, in the same method. Most of those were relaxed by a learned potential and then loosely by DFT, which in a few left the potential's cell as it was.", "The formation energy is relative to bcc Li and O₂ molecules.", "The gap in r²SCAN is typically 20 to 30% too narrow, by our tests."], "values": {"formation_energy_eV_per_atom": -1.472, "energy_above_hull_meV_per_atom": 56, "cohesive_energy_eV_per_atom": 3.68, "band_gap_eV": 3.71, "gap_is_direct": false, "least_direct_gap_eV": 4.15, "density_g_per_cm3": 2.23, "volume_Å3_per_atom": 8.54, "magnetic_order": "none", "dimensions_of_bonding": 3, "is_polar": false, "nearest_neighbours_Å": {"O–O": 1.5, "Li–O": 1.96}, "neighbours": {"Li": "6 O (2 at 1.96, 2 at 1.99 and 2 at 2.25 Å)", "O": "1 O at 1.50 Å and 6 Li (2 at 1.96, 2 at 1.99 and 2 at 2.25 Å)"}, "shortest_distances_of_other_pairs_Å": {"Li–Li": 2.6}, "lowest_mixture_of_other_formulas": [{"formula": "Li2O", "space_group": "Fm-3m", "share_of_atoms": 0.75, "formation_energy_eV_per_atom": -1.982, "structure_is_from": "the Materials Project"}, {"formula": "O2", "space_group": "C2/m", "share_of_atoms": 0.25, "formation_energy_eV_per_atom": -0.028, "structure_is_from": "the Materials Project"}], "energy_above_that_mixture_meV_per_atom": 22}, "measured": ["Measured on Li2O2 (P63/mmc): density 2.31 g/cm³.", "Measured on Li2O2 (hexagonal, P63/mmc): density 2.31 g/cm³ (298 K).", "Measured on Li2O2 (P63/mmc): formation enthalpy -640 kJ/mol.", "Measured on Li2O2 (P63/mmc): formation enthalpy -151.2 kcal/mol (298 K).", "Measured on Li2O2 (P63/mmc): formation enthalpy -634.3 kJ/mol, or -1.644 eV/atom (298.15 K).", "Measured on Li2O2 (P63/mmc): optical gap 3.0 eV (powder, 295 K, UV/Vis diffuse reflectance).", "Measured on LiO (P63/mmc): volume 8.47 Å³/atom (diffraction).", "Measured on LiO (P63/mmc): volume 8.37 Å³/atom (diffraction)."], "structure": {"cell": {"a": 5.282, "b": 5.191, "c": 4.985}, "sites": [["Li", "8e", 0.25, 0.15, 0.25], ["O", "8f", 0, 0.0969, 0.6118]], "relaxed_in": "r²SCAN", "before_relaxation": {"source": "a guess, made by putting other elements into another crystal's structure, and relaxing or resizing it with learned potentials", "space_group": "Cmce", "cell": {"a": 5.233, "b": 5.148, "c": 5.102}, "sites": [["Li", "8e", 0.25, 0.1555, 0.25], ["O", "8f", 0, 0.0942, 0.6119]]}}, "notes_on_the_results": {"notes": ["Through its 6 O, Li shares faces with 2 Li, edges with 8 Li, and corners with 8 Li (Li–O–Li 126 to 139°).", "The crystal lies 56 meV per atom above another structure of this formula, one from the Materials Project in space group P6_3/mmc. That structure has a formation energy of −1.528 eV per atom and 8.0 Å³ per atom, and is listed with 8 atoms in its primitive cell. On its own mesh of k-points, that structure's gap is 2.8 eV in r²SCAN.", "The relaxed crystal is itself among the listed phases, one built by analogy with a form of KO.", "No moments survive from a start with parallel spins.", "The band gap is indirect, from the zone-boundary point k = (1, 0, 0) to a point near k = (0, 0, 0.44). The least direct gap lies at a point near k = (0.87, 0.08, 0.31). Here k is in the reciprocal axes of the conventional cell."]}, "run_times": {"relaxation_and_ground_state": ["The learned potential PET-MAD, first guess at the structure, which DFT may not use (8 atoms): 9 s on 4 vCPUs (AMD EPYC).", "r²SCAN single point, 2 runs (8 atoms): 6 s (144 k-points, spin-polarised) and 7 s (576 k-points) on 4 vCPUs (AMD EPYC).", "r²SCAN relaxation (8 atoms, 144 k-points, 8 steps): 7 s on 4 vCPUs (AMD EPYC).", "r²SCAN single point with band energies, 3 runs (8 atoms, 144 k-points): from 4 s (bands at 8 k-points) to 7 s (bands at 144 k-points) on 4 vCPUs (AMD EPYC), summing to 16 s.", "Together these used 3.0 vCPU-minutes."]}}